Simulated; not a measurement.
{"formula": "La3Co2Ge3", "space_group": "Cmcm", "property": "Bader charges", "method": {"name": "r²SCAN, with Bader's analysis of the density", "program": "our DFT code", "known_error": "In our tests on over 100 crystals, our DFT code's and VASP's mean charges of an element differed by 0.01 e in the median, and by about 0.3 e at most, in perchlorates, where our DFT code's match a calculation with all the electrons."}, "notes": ["Sites are numbered by element in the order of the structure's list, and are given only where an element's atoms differ by 0.05 e or more.", "A Bader charge is not an oxidation state: in a salt it's usually smaller, and in an alloy it also counts how the atoms share the space.", "Our own script averages the atoms' charges, and gives any maximum of the density on a bond between two like atoms of a non-metal or metalloid to those atoms.", "Electrons between the atoms, as in an electride, count as an atom's unless the density has a maximum there.", "The remaining notes are on the crystal's structure and ground state.", "r²SCAN puts the magnetic metals Cr, Fe and Co too low in energy beside many of their compounds, so one that has been made can seem unstable, most of all where that element is among its competing phases.", "r²SCAN can give a metal moments that are too large, or that the real one lacks, and can choose the wrong order."], "caution": "The crystal's structure or ground state is in some doubt; see the notes after the results.", "values": {"mean_charges_e": {"La": 1.34, "Co": -0.31, "Ge": -1.13}, "charges_of_unlike_sites_e": {"La1": 1.27, "La2": 1.37, "Ge1": -1.46, "Ge2": -0.96}, "mean_basin_volumes_Å3": {"La": 24.1, "Co": 16.6, "Ge": 25.2}}, "structure": {"cell": {"a": 4.275, "b": 11.652, "c": 14.547}, "sites": [["La", "4c", 0, 0.1341, 0.25], ["La", "8f", 0, 0.4182, 0.1076], ["Co", "8f", 0, 0.272, 0.5828], ["Ge", "4c", 0, 0.8265, 0.25], ["Ge", "8f", 0, 0.1391, 0.045]], "relaxed_in": "r²SCAN", "starting_structure": "a guess, made by putting other elements into another crystal's structure, and relaxing or resizing it with learned potentials"}, "ground_state": {"method": "r²SCAN", "program": "our DFT code", "energy_above_hull_meV_per_atom": 98, "magnetic_order": "antiferromagnetic"}, "notes_on_the_results": {"notes": ["The remaining notes are on the crystal's structure and ground state.", "A non-collinear magnetic order, of which none was calculated, is likely to be lower.", "In its magnetic order, a distortion strains the crystal by up to 0.2% and shifts atoms by up to 0.07 Å, which is averaged out in the structure that is given."]}, "run_times": {"this_property": ["Our DFT code, r²SCAN single point with Bader charges (32 atoms, 144 k-points, spin-polarised): 4.4 min on 16 vCPUs (AMD EPYC)."]}}